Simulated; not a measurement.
{"formula": "Li5TaO5", "space_group": "C2/m", "property": "point defect", "of": {"defect": "Ti on Ta's site"}, "method": {"name": "r²SCAN supercell at one k-point, searched from several starting structures in PBEsol, relaxed in VASP, given its energies by single points in our DFT code, corrected for its size, and set against HSE06's band edges", "program": "VASP 6.6.1 for the supercells' structures, with our DFT code for their energies, our DFT code for the band edges and the permittivity, and pydefect 0.10.1 for the correction", "known_error": "Twenty-four acceptors' levels were 0.26 eV from measured ones on average, and mostly too deep; formation energies were 0.5 eV off for Schottky and Frenkel pairs, nearly all in halides, and a like calculation of neutral oxygen vacancies was 0.8 eV off. All those tests but the oxygen vacancies' had VASP's energies for the supercells, and not our DFT code's. The cells weren't relaxed again in our DFT code, which would usually change the energies only slightly. A capture's relaxation and emission peak are more sensitive to that."}, "notes": ["Charges from +3 to −2 were calculated, in a supercell of 88 atoms whose images lie 9.7 Å apart. There, at one mean-value k-point, away from Γ, VASP relaxed 18 defect structures with PBEsol, and then, with r²SCAN, the best at each charge that the defect held. A relaxation stops, often at its first step in the second functional, once it is predicted to gain under 4 meV more in the first or 8 meV in the second, and that gain is counted. One that runs out of steps may have up to 50 meV left. The size correction (after Kumagai and Oba) uses a static permittivity of 12 to 33 by axis.", "The remaining notes are on the crystal's structure and ground state.", "In a wide-gap oxide of Ti, V, Nb, Ta, Mo or W, the gap in r²SCAN is typically 0 to 15% below the measured edge of absorption, by our tests."], "caution": "Some of these results are doubtful; see the notes after them.", "structure": {"cell": {"a": 9.709, "b": 3.993, "c": 5.794, "beta": 108.64}, "sites": [["Li", "2a", 0, 0, 0], ["Li", "4i", 0.2856, 0, 0.1535], ["Li", "4i", 0.3081, 0, 0.6393], ["Ta", "2c", 0, 0, 0.5], ["O", "2d", 0, 0.5, 0.5], ["O", "4i", 0.1459, 0, 0.3265], ["O", "4i", 0.1569, 0, 0.8177]], "relaxed_in": "r²SCAN", "starting_structure": "a calculated one from the Materials Project"}, "values": {"host_band_gap_eV": 5.37, "stable_charges": [1, 0, -1, -2], "transition_levels": [{"charges": "+1/0", "above_valence_band_eV": 0.99, "below_conduction_band_eV": 4.37}, {"charges": "0/-1", "above_valence_band_eV": 1.1, "below_conduction_band_eV": 4.27}, {"charges": "-1/-2", "above_valence_band_eV": 5.33, "below_conduction_band_eV": 0.03}], "formation_energy_with_fermi_level_at_valence_band_top_eV": {"+2": null, "+1": null, "0": 1.39, "-1": 2.49, "-2": 7.82}, "formation_energy_with_fermi_level_in_mid_gap_eV": -0.2, "growth_for_these_energies": {"favours_the_defect": "most", "chemical_potentials_from_elements_at_0_K_eV": {"Ti": -9.18, "Ta": -10.21}, "in_equilibrium_with": ["O₂ gas at 1000 K and 1 bar", "solid Li₈Ta₂O₉ (structure by analogy)", "solid Li₄TiO₄ from the Materials Project"]}, "unpaired_electrons": {"+1": null, "0": 1, "-1": 0, "-2": 1}, "capture_of_a_carrier": {"charge_before": 0, "captures": "electron", "zero_phonon_line_eV": 4.27, "relaxation_energy_eV": 1.4, "mean_phonon_energy_meV": 68, "huang_rhys_factor": 20.7, "classical_barrier_to_nonradiative_capture_eV": 1.46, "emission_peak_if_radiative_eV": 2.87, "emission_width_at_300_K_eV": 0.78}}, "ground_state": {"method": "r²SCAN", "program": "our DFT code", "energy_above_hull_meV_per_atom": 4, "magnetic_order": "none"}, "notes_on_the_results": {"notes": ["Aligned by the mean electrostatic potential, HSE06's valence-band top lies 0.76 eV below r²SCAN's, and its conduction-band bottom 0.30 eV above r²SCAN's, whose gap is 4.31 eV with the supercell's settings. These values leave out spin–orbit coupling, which narrows the ground state's gap by 0.05 eV. Unless it is said below, a deep level stays put while those edges move, so its depth changes by that edge's shift.", "The formation energies and levels are from single points in our DFT code with r²SCAN, at the same k-point, on the structures that VASP relaxed: the perfect cell's and the defect's at charges of +2, +1, 0, −1 and −2. The elements' energies are our DFT code's too, as the chemical potentials are. The structures, the spins, the orbitals that decide which states count and the relaxation that follows a capture are VASP's. So are r²SCAN's own gap and band edges above, and the energy by which the perfect crystal traps a carrier, which therefore compares only roughly with the energies here.", "At a charge of −1, it has 6 O at 1.96 to 2.01 Å, where Ta had 6 O at 1.99 Å. At a charge of 0, with one unpaired electron and 81% of the atoms' spin on two O, it has 6 O at 1.84 to 2.09 Å, where Ta had 6 O at 1.99 Å. At a charge of −2, with one unpaired electron and 52% of the atoms' spin on one Ti, it has 6 O at 1.99 to 2.03 Å, where Ta had 6 O at 1.99 Å. At a charge of +1, it has 6 O at 1.81 to 2.06 Å, where Ta had 6 O at 1.99 Å, and lies 0.3 Å off the site, and one O atom has moved 0.8 Å off its site, and two O have formed a bond of 1.55 Å.", "These energies put the crystal 4 meV per atom above its competing phases of other formulas, which is within the functional's error, so it is taken as level with them, which narrows the chemical potentials' range or fixes them.", "At a charge of 0 the defect can capture an electron from the conduction-band bottom, which frees 4.27 eV. The atoms then move, by 1.9 amu^½ Å in mass-weighted distance, and give 1.40 eV to phonons, so the emission peaks at 2.87 eV. Of that relaxation, 0.48 eV is the correction for the cell's size, mostly for the ions' polarisation beyond it. The motion and its forces are only those within the cell. By the forces that set off that motion, the phonons' mean energy is 68 meV, and so the Huang–Rhys factor is 21. That makes the band 0.73 eV wide at half its height in the cold, and 0.78 eV at 300 K. The two states' parabolas cross 1.5 eV up, which is the classical barrier to capture without light. Any error in HSE06's gap passes into these energies. Stiff modes rule the phonons' mean energy, so the Huang–Rhys factor is a lower bound. This isn't the light of a transition within Ti's own d or f shells, which wasn't calculated. The electron is taken from its band's edge, though by this method it first traps itself in this crystal, by 0.42 eV, which would lower the zero-phonon line by as much. In our tests in GaN, this method's emission peaks were 0.15 to 0.9 eV too low.", "Where Ti has a partly filled d or f shell, its levels are less sure, since r²SCAN misplaces such a shell. That near the conduction-band bottom, and at so high a charge, (−1/−2) may not lie in the gap at all, given the error of the correction for the cell's size.", "O₂ is taken as no richer than at 1000 K and 1 bar, and all else is at 0 K. With the Fermi level less than 2.88 eV below the conduction-band bottom its energy is below zero, so it would form until it had pushed the Fermi level back.", "At a charge of +2, where it isn't stable, the last carriers may be the band's own, which only so small a cell holds near the defect. The level (−1/−2) lies inside r²SCAN's own conduction band, and would leave the gap if it moved with that edge to HSE06's. By this method, the last electron at a charge of −2 is bound hardly more deeply, if at all, than one that traps itself in the perfect crystal, which gains 0.42 eV with its self-interaction avoided. So it may belong or pass to the host, and that charge may not be stable. By this method, the last hole at a charge of +1 is bound hardly more deeply, if at all, than one that traps itself in the perfect crystal, which gains 0.81 eV with its self-interaction avoided. So it may belong or pass to the host, and that charge may not be stable. The charge 0 is stable by only 0.05 eV, which is within this method's error, so it may not be stable at all. This Ti has no valence electron left to give once the defect's charge is −1, so at +1 the further holes are on the host's atoms. Only the nearest neighbours are listed, so longer bonds may be left out. In such a compound of Ta, HSE06's gap may be too wide as well as too narrow, and the levels' depths err with it. The edges' error also passes into the formation energies of charged states, and of those with a shallow or localised carrier.", "With two or more holes, this defect may have a lower structure than the search found, since two O atoms can then bond, and not every pair was tried. So the values that this is likeliest to change aren't given, and the others are for the structures that were found.", "The remaining notes are on the crystal's structure and ground state.", "Learned potentials relaxed some other structures of this formula and put them higher, and DFT didn't calculate them, so one may still be lower."]}, "run_times": {"this_property": ["Our DFT code, r²SCAN single point, 7 runs: from 6 s (11 atoms, 100 k-points) to 35 s (88 atoms, 1 k-point, spin-polarised, charged cell) on 4 vCPUs, summing to 2.5 min.", "Our DFT code, HSE06 single point with band energies (11 atoms, 50 k-points, bands at 5 k-points): 25 s on 16 vCPUs (AMD EPYC).", "Our DFT code, r²SCAN single point with band energies (11 atoms, 240 k-points, bands at 4 k-points): 8 s on 4 vCPUs (AMD EPYC).", "Our DFT code, r²SCAN DFPT Γ-point phonons, permittivity and Born charges with their ground state (11 atoms, 100 k-points, further k-points of its own for the field's response): 19 s on 16 vCPUs (AMD EPYC).", "pydefect, finite-size charge corrections, 21 runs: 2 to 4 s each on 4 vCPUs, summing to 63 s.", "Its runs, timed or not, include those on the perfect crystal, and any on an element, but not those behind its hull of competing phases."]}}